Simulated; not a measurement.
{"formula": "Na3Cu(NO3)(P2O7)·3H2O", "space_group": "P2_1/m", "property": "band gap", "method": {"name": "HSE06, without phonons or spin–orbit coupling", "program": "dft", "known_error": "In our tests on nine magnetic oxides of copper, HSE06's gap was always wider than the measured one, by 1.4 eV on average."}, "notes": ["The nitrate ion also absorbs light near 4.1 eV, by an excitation within the ion, which a band gap leaves out (in water at 303 nm: Holliman et al., 2017, Sci. Rep. 7, 11105).", "Excitations within a partly filled d shell can absorb light far below this gap.", "Coordinates of k are in the reciprocal axes of the conventional cell.", "The remaining notes are on the crystal's structure and ground state.", "r²SCAN can choose the wrong magnetic order, or give one to a crystal that really has none."], "values": {"band_gap_eV": 4.51, "gap_type": "direct", "valence_top_at": "zone-boundary point k = (0.5, 0.5, −0.5)", "conduction_bottom_at": "zone-boundary point k = (0.5, 0.5, −0.5)", "least_direct_gap_eV": 4.51, "sizes_of_the_largest_moments_within_atomic_spheres_μB": {"Cu": 0.78}}, "structure": {"cell": {"a": 7.224, "b": 8.22, "c": 9.879, "beta": 107.21}, "sites": [["Na", "2e", 0.3369, 0.25, 0.569], ["Na", "4f", 0.4696, 0.0359, 0.18], ["Cu", "2a", 0, 0, 0], ["P", "2e", 0.2314, 0.25, 0.8716], ["P", "2e", 0.8264, 0.25, 0.7531], ["N", "2e", 0.1204, 0.25, 0.2768], ["H", "2e", 0.5896, 0.25, 0.0017], ["H", "2e", 0.7677, 0.25, 0.1337], ["H", "4f", 0.1698, 0.5744, 0.6129], ["H", "4f", 0.3006, 0.6077, 0.519], ["O", "2e", 0.0172, 0.25, 0.15], ["O", "2e", 0.0417, 0.25, 0.7324], ["O", "2e", 0.041, 0.25, 0.3742], ["O", "2e", 0.3012, 0.25, 0.3071], ["O", "2e", 0.4055, 0.25, 0.8168], ["O", "2e", 0.6262, 0.25, 0.1048], ["O", "2e", 0.6816, 0.25, 0.6072], ["O", "4f", 0.1855, 0.5952, 0.1649], ["O", "4f", 0.2223, 0.0941, 0.9537], ["O", "4f", 0.2864, 0.5353, 0.5946]], "relaxed_in": "r²SCAN", "starting_structure": "a measured one from the Crystallography Open Database"}, "ground_state": {"method": "r²SCAN", "program": "dft", "energy_above_hull_meV_per_atom": 0, "band_gap_eV": 2.1, "magnetic_order": "antiferromagnetic"}, "notes_on_the_results": {"notes": ["The conduction bands are as low at the zone-boundary point k = (0.5, 0.5, 0), to within 0.01 eV."]}, "run_times": {"this_property": ["HSE06 single point with band energies (52 atoms, 18 k-points, bands at 7 k-points, spin-polarised): 75 s on 32 vCPUs (AMD EPYC)."]}}